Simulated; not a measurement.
{"step": "Al(N(CH3)2)2Cl* → Al(N(CH3)2)2* + Cl*", "face": "η₂-CuAl(001)", "about": "Part of a network of reactions for the thermal atomic layer deposition of CuAl on itself. The slab was cut from the crystal at rev-vdW-DF2's lattice (a = 12.064, b = 4.085, c = 6.914 Å), and is 11.3 Å thick, with its lowest 70% of atoms held and Al and Cu outermost. That cell is monoclinic, with β = 124.9°. In rev-vdW-DF2 it had the lowest surface energy of 43 endings of 6 low-index faces that aren't polar, each in its smallest cell, at chemical potentials midway between those of the film's equilibria with its two neighbouring solids. In rev-vdW-DF2's tests of this slab with Cl, CO and an adatom, a finer k-mesh than the energies' moved an energy of adsorption by up to 0.02 eV (1.6%), a wider cell (where the site was the same) by 0.01 eV (1.1%), and more held layers by 0.05 eV (3.6%), where the percentages are of those energies' mean size. The film is taken to be this form of the crystal, though it may grow in another, or be amorphous.", "method": "Plane-wave PAW DFT in our DFT code. rev-vdW-DF2 made the structures and vibrations, from starts that learned potentials proposed, and r²SCAN+rVV10, optB88-vdW and RPBE are single points on those structures. optB88-vdW is close kin to rev-vdW-DF2, so their agreement shows little, and RPBE has no dispersion, so it binds large fragments too weakly. A star marks what is adsorbed. Each fragment is alone in its cell on a clean face, where a film that grows is crowded and rough. Energies are electronic, with no zero-point energy unless they say so. The slab is Al60Cu55, with its lowest 80 atoms held, in a cell of 1.23 nm² by 30 Å, with a dipole correction. Its k-mesh is 2×2 shifted for structures and 3×3 shifted for energies, which are extrapolated from a Gaussian smearing of 0.2 eV. Each energy had a search for lower electronic states. rev-vdW-DF2's also tested for a magnet, and the other methods have spin only where it found one. Wavenumbers are with the slab held still, so by the reduced mass the stretch of a bond to one of its atoms is too low, by up to about half where that atom is much the lighter. Reactants and products are each at their lowest found, and apart, from runs that aren't among those timed here. Free molecules and solids were relaxed in rev-vdW-DF2 too, in cells and meshes of their own, and each method has one cutoff for them and the slab. Atoms count as bonded within 1.22 times the sum of their covalent radii plus 0.1 Å, and hollows of different stacking aren't told apart.", "search": "The learned potential PET-MAD began 18 scans and 40 guesses with the bonds half made, and refined the lowest, which it also tried at 24 other places. Another learned potential climbed from 32 copies of the lowest tops. DFT tried 3 of the lowest paths, and a lower one may exist. Moves between sites and conformers are taken to be faster than the step. One calculator jumped between all these structures, which is the likely cause of any warning on its trajectory's energy.", "known_errors": ["Against 15 barriers of small molecules on Ru, Rh, Ir and NiAl, derived from measurements (three are those of functionals that match molecular beams, one of them RPBE), the mean absolute error was 0.41 eV (46% of the mean size) in rev-vdW-DF2, 0.50 (55%) in r²SCAN+rVV10, 0.35 (39%) in optB88-vdW and 0.16 (18%) in RPBE. On average rev-vdW-DF2 put the 7 from the gas 0.56 eV (77%) too low, the 5 splittings on the surface 0.29 eV (31%) too low and the 3 recombinations 0.28 eV (22%) too high. In rev-vdW-DF2, 29 differences between them of over 0.2 eV (0.87 on average) were 58% off, and 86% had the right sign. So rev-vdW-DF2 missed our pass mark (0.2 eV and 25%, with differences under 50% off and 85% right in sign). RPBE met it. Trends between faces are barely tested. No measured case had a halogen, a precursor or a large ligand, or was on Mo or a silicide.", "In all 26 whole reactions that were checked against tabulated enthalpies (of metal halides, carbonyls and RuO₄), all four methods put the way from the gaseous precursor to the film too far uphill, by a mean 1.6 to 1.9 eV a molecule (47% to 57% of the mean size). Their spread doesn't show this error, and how it's shared among the steps is unknown.", "A random 162 steps were searched again on PET-MAD alone, about three times as hard and from another seed. In rev-vdW-DF2 its top was over 0.1 eV lower (about 14% of a typical barrier) in 24, and that much higher in 11. Only 10 of the lower ones were converged saddles that lead to the products, and those were at most 0.5 eV lower.", "As a test of the program alone, VASP made r²SCAN+rVV10 single points on the same structures for 1099 steps of smaller fragments without spin. Its barriers differed from our DFT code's by a mean 0.004 eV (0.6% of their mean size), and by at most 0.03."], "outcome": "The top is a saddle that was converged on DFT's forces, with a negative curvature along its mode. DFT relaxations from its two sides gave the structures before and after it. Those could stop at 0.05 eV/Å, so either may be a shelf and no true minimum.", "top_above_the_reactants_eV": {"rev-vdW-DF2": 0.95, "r²SCAN+rVV10": 0.96, "optB88-vdW": 1.03, "RPBE": 0.9, "range": "0.13 eV, 14% of their mean size (0.08 eV without RPBE)"}, "top_above_the_free_molecule_eV": {"rev-vdW-DF2": -2.28, "r²SCAN+rVV10": -2.41, "optB88-vdW": -2.38, "RPBE": -0.71, "range": "1.70 eV, 87% of their mean size (0.13 eV without RPBE)", "signs": "agree"}, "reaction_energy_eV": {"rev-vdW-DF2": 0.16, "r²SCAN+rVV10": 0.13, "optB88-vdW": 0.23, "RPBE": 0.1, "range": "0.13 eV, 84% of their mean size (0.10 eV without RPBE)", "signs": "agree"}, "rates": {"about": "By transition-state theory, at kT/h over the highest in free energy of the top and the two sides, with no tunnelling, diffusion or count of equivalent paths. Where two fragments meet, a constant is per site, and is to be multiplied by both coverages. The adsorbate's atoms vibrate harmonically on a rigid slab, with imaginary modes and those under 50 cm⁻¹ raised to that, which understates the entropy of what is loosely bound.", "°C": [200, 300, 400], "forward": {"rev-vdW-DF2_zero_point_change_to_the_top_eV": -0.04, "rev-vdW-DF2_prefactor_over_the_top_at_300_°C_per_s": "8.7e+12", "log10_rate_constant_per_s": {"rev-vdW-DF2": [3.2, 4.9, 6.1], "r²SCAN+rVV10": [3.1, 4.8, 6.1], "optB88-vdW": [2.4, 4.2, 5.6], "RPBE": [3.7, 5.4, 6.6], "range": [1.3, 1.2, 1.0], "range_without_RPBE": [0.8, 0.7, 0.5]}}, "backward": {"rev-vdW-DF2_zero_point_change_to_the_top_eV": -0.01, "rev-vdW-DF2_prefactor_over_the_top_at_300_°C_per_s": "3.0e+12", "log10_rate_constant_per_s": {"rev-vdW-DF2": [4.2, 5.7, 6.7], "r²SCAN+rVV10": [3.7, 5.3, 6.4], "optB88-vdW": [4.1, 5.6, 6.6], "RPBE": [4.1, 5.6, 6.7], "range": [0.5, 0.4, 0.3], "range_without_RPBE": [0.5, 0.4, 0.3]}}, "from_the_gas": {"about": "Of an ideal gas that is trapped at every collision, and then either leaves or takes this step, on 15 sites a nm².", "collisions_per_site_and_s_at_10_Pa": [6600.0, 6000.0, 5500.0], "log10_chance_per_collision": {"rev-vdW-DF2": [0.0, 0.0, 0.0], "r²SCAN+rVV10": [0.0, 0.0, 0.0], "optB88-vdW": [0.0, 0.0, 0.0], "RPBE": [-0.4, -1.4, -2.1], "range": [0.4, 1.4, 2.1], "range_without_RPBE": [0.0, 0.0, 0.0]}}}, "in_rev-vdW-DF2": {"apart": {"Al(N(CH3)2)2Cl*": "Al to 1 Al; N to 1 Al (×2)", "Al(N(CH3)2)2*": "Al to 3 Al and 2 Cu; N to 1 Al (×2)", "Cl*": "Cl to 1 Al"}, "along_the_path": {"before": {"eV_against_the_top_on_the_structures_mesh": -0.85, "parting_Al1–Cl20_Å": 2.16, "bonded": "Al to 2 Al and 1 Cu; N to 1 Al (×2)"}, "top": {"eV_against_the_top_on_the_structures_mesh": 0.0, "parting_Al1–Cl20_Å": 2.95, "bonded": "Al to 2 Al and 1 Cu; N to 1 Al (×2); Cl to 1 Al"}, "after": {"eV_against_the_top_on_the_structures_mesh": -0.17, "parting_Al1–Cl20_Å": 4.05, "bonded": "Al to 2 Al and 1 Cu; N to 1 Al (×2); Cl to 1 Al"}}, "at_the_top": {"bonds_to_the_slab_Å": {"Al1–Cu(s)": [2.27], "Al1–Al(s)": [2.7, 2.82], "N6–Al(s)": [2.11], "N15–Al(s)": [2.12], "Cl20–Al(s)": [2.34]}, "own_bonds_Å": {"Al1–N6": 1.94, "C2–N6": 1.49, "N6–C7": 1.48, "Al1–N15": 1.96, "C11–N15": 1.48, "N15–C16": 1.49}, "bader_charge_e": -0.64, "bader_charges_e": {"Al1": 1.96, "C2": 0.29, "N6": -1.5, "C7": 0.3, "C11": 0.3, "N15": -1.48, "C16": 0.28, "Cl20": -0.84}, "work_function_eV": {"clean": 4.09, "with_it": 3.31}, "d_band_centre_of_the_bonded_atoms_when_clean_eV": -3.45, "largest_move_of_a_slab_atom_Å": 0.41, "wavenumbers_cm-1": "83i 71 83 88 119 141 151 154 179 194 211 217 231 237 239 255 280 318 345 372 397 414 504 536 874 890 1011 1013 1074 1077 1084 1088 1133 1135 1199 1201 1382 1386 1402 1410 1414 1420 1428 1429 1436 1442 1448 1453 2896 2896 2901 2908 2951 2955 2959 2960 2982 2998 3019 3046", "structure_Å": "Al1 0.00 0.00 1.88; C2 -2.05 1.86 3.02; H3 -2.78 1.10 2.72; H4 -1.83 1.73 4.09; H5 -2.49 2.86 2.87; N6 -0.81 1.74 2.21; C7 0.10 2.82 2.63; H8 0.35 2.73 3.71; H9 1.03 2.81 2.05; H10 -0.37 3.81 2.46; C11 2.80 0.81 2.88; H12 2.80 1.72 2.27; H13 2.53 1.06 3.92; H14 3.84 0.43 2.89; N15 1.90 -0.22 2.31; C16 2.11 -1.48 3.07; H17 3.14 -1.85 2.94; H18 1.42 -2.26 2.71; H19 1.92 -1.31 4.15; Cl20 -2.47 -1.50 2.47; Cu(s) -0.27 -0.70 -0.26; Al(s) -1.28 1.63 0.16; Al(s) 2.23 -0.52 0.24; Al(s) -2.69 -0.96 0.21"}}, "notes": ["No barrier was sought between the gas and its adsorbed state."], "run_times": ["a search for a fragment's poses with the learned potential PET-MAD (135 atoms): 761 s on 16 vCPUs (Intel Xeon).", "a search for a step's saddles with the learned potential PET-MAD (135 atoms): 1,198 s on 16 vCPUs (Intel Xeon).", "rev-vdW-DF2 search for a saddle and its ends in our DFT code, with the learned potential PET-MAD choosing the steps (135 atoms): 1,843 s on 16 vCPUs (Intel Xeon).", "rev-vdW-DF2 relaxation of a slab in our DFT code (115 atoms): 109 s on 16 vCPUs (Intel Xeon).", "rev-vdW-DF2 single point on a slab in our DFT code, with a search for lower electronic states, 3 runs (115 to 135 atoms): 36 to 670 s each on 16 vCPUs (AMD EPYC).", "r²SCAN+rVV10 single point on a slab in our DFT code, with a search for lower electronic states, 2 runs (115 to 135 atoms): 228 to 613 s each on 16 vCPUs (AMD EPYC, Intel Xeon).", "optB88-vdW single point on a slab in our DFT code, with a search for lower electronic states, 2 runs (115 to 135 atoms): 108 to 135 s each on 16 vCPUs (Intel Xeon).", "RPBE single point on a slab in our DFT code, with a search for lower electronic states, 2 runs (115 to 135 atoms): 85 to 108 s each on 16 vCPUs (AMD EPYC, Intel Xeon).", "searches for saddles and their ends with a learned potential, and not DFT (135 atoms): 29 s on one shared H100.", "rev-vdW-DF2 force constants of an adsorbate by finite differences in our DFT code, 4 runs (135 atoms): 638 to 1,137 s each on 16 vCPUs (AMD EPYC, Intel Xeon)."]}